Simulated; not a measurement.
{"material": "amorphous LaAlO₃", "defect": "Bi in place of La", "method": "These results are calculated by density functional theory, in the hybrid HSE06 unless a key names another functional. The film is modelled by 6 periodic cells, with no surface, which were chosen from 8 for a low energy and a wide gap. First the learned potential PET-MAD-S 1.6 quenched them from the melt at about 60 K/ps, with springs to keep hot anions from pairing. r²SCAN then aged each by keeping whichever of over 100 local disturbances lowered it, and r²SCAN+rVV10 relaxed it to zero stress. Plain r²SCAN then relaxed its atoms once more. Each site is a random La atom of a cell. The film only relaxes about the defect, and isn't melted or annealed with it, so an impurity that was there during growth may be bonded otherwise. Our plane-wave PAW DFT code relaxed each charge at fixed volume and spin, first in r²SCAN (500 eV) from distorted starts and from the neighbouring charges' structures, and then in HSE06 (450 eV) from the best of those, at the k-point (¼, ¼, ¼), with Γ too for the band edges. Spin–orbit coupling and zero-point motion are left out. Charged cells have Kumagai and Oba's correction, and vertical levels that of Gake et al., both in our own code, with the film's dielectric constants from perturbation theory in r²SCAN, at Γ in one to three of its cells.", "known_error": "In our tests, mostly on vacancies, H and main-group guests in oxides and nitrides, a site's thermodynamic level in HSE06 moved by 0.05 eV in VASP at the same structures (root mean square), by 0.2 in a cell four times as large, and by 0.2 with 60% more starts, which moved a mean of six sites by 0.1. Most hardly moved, and a few by 1 eV or more. Those starts moved HSE06's vertical levels by 0.4 eV, and formation energies in both HSE06 and r²SCAN by 0.2, apart from two sites in Si₃N₄. Where we compared them, HSE06's gaps of such cells lay from about 1.5 eV under measured ones (SiO₂ and AlN) to about 1 over (Nb₂O₅), so whether a level near an edge is in a real film's gap isn't settled.", "check_against_measurements": "In HSE06, eleven vertical levels in amorphous oxides were 0.9 eV from measured absorption, photoemission and detrapping energies (root mean square), which misses our bar of 0.6, though an absorption also has the attraction that these leave out. The error in a change was 1.2 eV, against 2.1 for predicting none. HSE06's thermodynamic levels in two silicate glasses failed against redox potentials in melts: under 80% of pairs were in order, and changes were worse than predicting none. A melt compensates each charge and these cells don't, and the errors follow the defect's charge, by about 1 eV for each unit.", "definitions": "A level is the Fermi level at which two relaxed charges are equal in energy, whatever barrier lies between them. A vertical level keeps the atoms of its first charge, and has no attraction between electron and hole. Each method's edges are its own highest filled and lowest empty levels of the same cell with nothing added. They can be tail states, and they and the film's own traps can lie on the miscoordinated atoms that a fast quench leaves. U is the level at which a charge gains an electron less that at which it loses one. It is given only at sites where every carrier is on or beside the defect, and the spin on the Bi changes in both steps with no bond between anions made or broken, so its mean needn't be the difference of the mean levels. A carrier counts as spread if under about half of it lies in a sphere of 15 atoms' volume. So small a cell can't hold a shallow, hydrogen-like state. A state with no unpaired electron is spin-restricted. Each method has its own state of each charge, which is the lowest that it found, except that one with a spread carrier has to be 0.7 eV lower to count, and one with a carrier trapped elsewhere 0.5 eV. Charges that weren't tried can be lower, as the film itself can trap further carriers. A bond is any contact within 0.45 Å of the covalent radii's sum that no third atom bridges at over 80°. Formation energies have the Fermi level at the method's own valence edge, and exchange atoms with rhombohedral Bi and double hcp La. They leave out what the glass itself gained, where undoing the defect shows a gain. If the Bi held all the change, its formal valence would be the charge plus 3. An atom's spin or share is that in its Voronoi cell.", "charges_tried": ["+2", "+1", "0", "−1"], "site": "5 of 6", "place_angstrom": [4.22, 4.38, 9.4], "bonds_of_the_La_that_was_there_in_r2scan": "O at 2.32, O at 2.33, O at 2.45, O at 2.51, O at 2.52, O at 2.58, O at 2.69 Å", "the_host_cells_atoms_by_number_of_bonds_in_r2scan": {"Al": {"4": 17, "5": 4}, "La": {"5": 2, "6": 3, "7": 13, "8": 3}, "O": {"3": 23, "4": 38, "5": 2}}, "structure_before_relaxing_made_from_the_r2scan_host": {"lattice_angstrom": [[12.096, -0.073, 0.108], [-0.079, 11.02, -0.047], [0.104, -0.046, 11.244]], "positions_angstrom": {"Al1": [0.77, 8.32, 5.55], "Al2": [2.89, 8.77, 4.11], "Al3": [4.6, 5.72, 1.09], "Al4": [5.71, 1.34, 2.55], "Al5": [9.34, 0.6, 2.74], "Al6": [5.94, 9.63, 8.11], "Al7": [11.64, 0.06, 6.78], "Al8": [9.26, 5.46, 4.61], "Al9": [7.1, 4.08, 8.03], "Al10": [11.42, 5.72, 6.35], "Al11": [1.93, 6.3, 7.54], "Al12": [6.08, 7.78, 10.46], "Al13": [5.08, 6.49, 6.6], "Al14": [11.59, 6.5, 3.32], "Al15": [3.02, 8.82, 7.15], "Al16": [7.51, 5.33, 10.33], "Al17": [8.92, 10.6, 7.87], "Al18": [7.37, 9.77, 1.69], "Al19": [12.08, 1.27, 9.54], "Al20": [9.85, -0.16, 10.96], "Al21": [2.77, 9.16, 10.23], "La22": [2.31, 1.0, 4.18], "La23": [10.64, 4.57, 9.66], "La24": [2.7, 2.01, 0.45], "La25": [9.86, 9.1, 4.39], "La26": [9.48, 7.28, 0.85], "La27": [8.74, 2.22, 5.39], "La28": [1.43, 6.04, 11.43], "La29": [11.6, 3.18, 2.11], "La30": [7.63, 3.83, 2.19], "La31": [2.76, 5.39, 3.71], "La32": [8.23, 7.25, 7.61], "La33": [3.66, 0.78, 8.26], "La34": [6.47, 6.92, 3.92], "La35": [6.75, 1.45, 10.27], "La36": [4.19, 9.48, 1.5], "La37": [0.3, 10.07, 1.31], "La38": [5.9, 10.49, 5.09], "La39": [1.32, 3.11, 7.17], "La40": [5.02, 3.24, 5.57], "La41": [11.62, 8.39, 9.1], "O42": [11.49, 2.68, 8.63], "O43": [7.3, 10.29, 7.16], "O44": [4.6, 9.65, 7.0], "O45": [2.32, 9.49, 5.63], "O46": [11.35, 8.01, 2.48], "O47": [9.45, 2.34, 2.91], "O48": [8.75, 7.04, 5.16], "O49": [3.62, 3.14, 7.52], "O50": [7.16, 2.69, 7.01], "O51": [4.24, 8.27, 10.6], "O52": [6.11, 10.66, 2.53], "O53": [11.71, 9.58, 5.78], "O54": [2.76, 3.28, 4.66], "O55": [4.47, 2.16, 10.04], "O56": [4.62, 8.75, 3.91], "O57": [11.27, 0.91, 11.1], "O58": [-0.23, -0.1, 8.42], "O59": [3.54, 6.91, 1.84], "O60": [8.41, 5.06, 8.61], "O61": [12.29, 3.92, 11.41], "O62": [4.32, 0.97, 5.65], "O63": [11.53, 6.98, 5.07], "O64": [2.51, 9.65, 8.6], "O65": [7.77, 4.57, 4.43], "O66": [1.98, 5.44, 9.04], "O67": [6.65, 3.78, 9.73], "O68": [1.1, 1.65, 2.17], "O69": [12.77, 1.2, 6.09], "O70": [11.29, 6.51, 10.73], "O71": [5.56, -0.17, 9.3], "O72": [1.31, 8.35, 10.8], "O73": [10.83, -0.25, 2.89], "O74": [5.66, 6.04, -0.34], "O75": [2.19, 9.79, 2.88], "O76": [5.73, 5.24, 2.34], "O77": [1.04, 5.3, 6.37], "O78": [2.63, 10.62, 0.06], "O79": [8.4, 11.07, 4.15], "O80": [8.85, 0.26, 9.56], "O81": [6.43, 9.0, 0.47], "O82": [10.46, 9.27, 11.1], "O83": [8.1, 8.48, 2.64], "O84": [10.34, 4.51, 5.63], "O85": [10.87, 6.28, 7.9], "O86": [10.03, 5.63, 3.01], "O87": [1.72, 1.71, 9.43], "O88": [9.61, 9.0, 7.96], "O89": [6.29, 7.61, 6.07], "O90": [1.84, 7.41, 4.37], "O91": [8.64, 4.79, 0.24], "O92": [3.54, 7.05, 7.26], "O93": [5.81, 5.16, 7.52], "O94": [4.0, 1.18, 2.36], "O95": [3.38, 4.54, 0.5], "O96": [6.25, 8.08, 8.74], "O97": [9.91, 0.51, 6.69], "O98": [7.94, 7.06, 10.34], "O99": [1.18, 7.84, 7.22], "O100": [4.66, 5.67, 5.09], "O101": [8.62, 0.02, 1.17], "O102": [6.44, 2.14, 1.2], "O103": [12.73, 5.33, 2.68], "O104": [6.43, 2.05, 4.0], "Bi105": [4.22, 4.38, 9.4]}}, "gap_in_hse06_ev": 5.19, "gap_in_r2scan_ev": 4.09, "levels": [{"charges": "+2/+1", "above_valence_edge_in_hse06_ev": 1.09, "below_conduction_edge_in_hse06_ev": 4.11, "above_valence_edge_in_r2scan_ev": 0.05}, {"charges": "+1/0", "above_valence_edge_in_hse06_ev": 0.7, "below_conduction_edge_in_hse06_ev": 4.49, "above_valence_edge_in_r2scan_ev": 0.04}, {"charges": "0/−1", "above_valence_edge_in_hse06_ev": 4.15, "below_conduction_edge_in_hse06_ev": 1.04, "above_valence_edge_in_r2scan_ev": 3.37}, {"charges": "+2/0", "above_valence_edge_in_hse06_ev": 0.89, "below_conduction_edge_in_hse06_ev": 4.3, "above_valence_edge_in_r2scan_ev": 0.05}], "vertical_levels": [{"from_charge": "+1", "to_charge": "+2", "above_valence_edge_in_hse06_ev": -0.36, "below_conduction_edge_in_hse06_ev": 5.56, "notes_on_hse06": ["Here it lies within the valence band."]}, {"from_charge": "+1", "to_charge": "0", "above_valence_edge_in_hse06_ev": 1.81, "below_conduction_edge_in_hse06_ev": 3.39}, {"from_charge": "0", "to_charge": "+1", "above_valence_edge_in_hse06_ev": -0.22, "below_conduction_edge_in_hse06_ev": 5.41, "notes_on_hse06": ["Here it lies within the valence band."]}, {"from_charge": "−1", "to_charge": "0", "above_valence_edge_in_hse06_ev": 2.53, "below_conduction_edge_in_hse06_ev": 2.66}], "u_by_charge_in_hse06_ev": {"0": 3.45}, "states_in_hse06": [{"charge": "+2", "unpaired_electrons": 0, "lowest_of_the_charges_tried_at_fermi_levels": "below 0.89 eV", "formation_energy_in_r2scan_ev": 6.05, "correction_included_in_hse06_ev": 0.38, "bonds_of_the_added_Bi": "O at 2.15, O at 2.21, O at 2.39, O at 2.40, O at 2.46 Å", "new_bonds_between_anions": ["O49–O55 at 1.45 Å"], "other_minima": [{"uncorrected_energy_over_this_in_hse06_ev": 0.16, "unpaired_electrons": 0}, {"uncorrected_energy_over_this_in_hse06_ev": 0.48, "unpaired_electrons": 2, "carriers": "some trapped elsewhere in the film"}], "unpaired_electrons_tried_in_either_method": [0, 2], "starts": {"HSE06": 3, "r²SCAN": 15}, "largest_force_ev_per_angstrom": 0.026, "relaxed_positions_of_atoms_that_moved_over_0.15_angstrom": {"Al3": [4.64, 5.49, 1.03], "Al4": [5.72, 1.39, 2.34], "Al6": [5.88, 9.79, 8.19], "Al13": [5.09, 6.51, 6.44], "La22": [2.38, 1.13, 4.1], "La24": [2.55, 2.01, 0.31], "La27": [8.9, 2.23, 5.47], "La31": [2.64, 5.41, 3.83], "La32": [8.1, 7.32, 7.61], "La33": [3.44, 0.62, 7.82], "La35": [6.88, 1.52, 9.98], "La36": [4.2, 9.74, 1.48], "La39": [1.16, 3.17, 7.41], "La40": [5.21, 3.28, 5.4], "O42": [11.4, 2.59, 8.72], "O43": [7.29, 10.42, 7.3], "O51": [4.22, 8.35, 10.73], "O54": [3.0, 3.28, 4.59], "O55": [4.3, 2.74, 8.68], "O56": [4.59, 8.72, 3.76], "O59": [3.28, 6.31, 1.73], "O62": [4.44, 0.93, 5.52], "O67": [6.5, 3.9, 9.67], "O68": [1.21, 1.87, 2.15], "O69": [13.01, 1.16, 6.29], "O71": [5.35, 0.09, 9.25], "O76": [5.9, 5.25, 2.2], "O78": [2.48, 10.65, 0.06], "O85": [11.0, 6.14, 7.95], "O90": [1.79, 7.53, 4.29], "O93": [5.92, 5.24, 7.32], "O94": [4.02, 1.18, 2.09], "O95": [3.71, 4.24, 0.09], "O96": [6.22, 8.24, 8.82], "O100": [4.72, 5.68, 4.95], "O102": [6.48, 2.07, 0.91], "O104": [6.39, 2.26, 3.7], "Bi105": [4.34, 4.85, 9.35]}}, {"charge": "+1", "unpaired_electrons": 1, "carriers": "on or beside the defect", "formation_energy_in_r2scan_ev": 6.1, "correction_included_in_hse06_ev": 0.08, "bonds_of_the_added_Bi": "O at 2.11, O at 2.14, O at 2.19, O at 2.31, O at 2.44 Å", "atoms_with_most_spin": [{"atom": "Bi105", "spin": 0.21}, {"atom": "O49", "spin": 0.2, "from_the_added_atom_angstrom": 2.1, "bonds": "Bi at 2.14, La at 2.40, La at 2.48, La at 2.54 Å"}, {"atom": "O95", "spin": 0.19, "from_the_added_atom_angstrom": 2.2, "bonds": "Al at 1.82, Bi at 2.19, La at 2.64, La at 2.68 Å"}, {"atom": "O66", "spin": 0.13, "from_the_added_atom_angstrom": 2.4, "bonds": "Al at 1.75, Bi at 2.44, La at 2.58, La at 2.96 Å"}], "other_minima": [{"uncorrected_energy_over_this_in_hse06_ev": 3.28, "unpaired_electrons": 1, "carriers": "some trapped elsewhere in the film"}], "unpaired_electrons_tried_in_either_method": [1], "starts": {"HSE06": 2, "r²SCAN": 18}, "largest_force_ev_per_angstrom": 0.02, "relaxed_positions_of_atoms_that_moved_over_0.15_angstrom": {"O59": [3.33, 6.58, 1.72], "O66": [2.14, 5.34, 9.0], "O67": [6.51, 3.82, 9.68], "O68": [1.14, 1.8, 2.21], "O95": [3.51, 4.42, 0.21], "Bi105": [4.25, 4.18, 9.37]}}, {"charge": "0", "unpaired_electrons": 0, "carriers": "on or beside the defect", "lowest_of_the_charges_tried_at_fermi_levels": "above 0.89 eV and below 4.15 eV", "formation_energy_in_r2scan_ev": 6.14, "bonds_of_the_added_Bi": "O at 2.13, O at 2.24, O at 2.37, O at 2.38 Å", "unpaired_electrons_tried_in_either_method": [0, 2], "starts": {"HSE06": 1, "r²SCAN": 20}, "largest_force_ev_per_angstrom": 0.039, "relaxed_positions_of_atoms_that_moved_over_0.15_angstrom": {"La39": [1.28, 3.14, 7.32], "O54": [2.91, 3.3, 4.53], "O59": [3.44, 6.78, 1.74], "O95": [3.43, 4.44, 0.39], "Bi105": [4.27, 4.23, 9.39]}}, {"charge": "−1", "unpaired_electrons": 1, "carriers": "on or beside the defect", "lowest_of_the_charges_tried_at_fermi_levels": "above 4.15 eV", "formation_energy_in_r2scan_ev": 9.52, "correction_included_in_hse06_ev": 0.1, "bonds_of_the_added_Bi": "O at 2.15, O at 2.19 Å", "atoms_with_most_spin": [{"atom": "Bi105", "spin": 0.51}], "unpaired_electrons_tried_in_either_method": [1], "starts": {"HSE06": 1, "r²SCAN": 18}, "largest_force_ev_per_angstrom": 0.046, "relaxed_positions_of_atoms_that_moved_over_0.15_angstrom": {"Al3": [4.77, 5.81, 1.24], "La28": [1.4, 5.89, 11.27], "La34": [6.25, 7.1, 3.8], "La38": [5.91, 10.63, 5.14], "O56": [4.62, 9.04, 4.03], "O59": [4.25, 7.19, 2.21], "O62": [4.28, 1.06, 5.76], "O65": [7.88, 4.36, 4.5], "O66": [1.79, 5.45, 8.93], "O76": [5.99, 5.22, 2.36], "O93": [5.92, 5.16, 7.31], "O95": [3.29, 4.84, 1.17], "Bi105": [4.01, 4.18, 9.46]}}]}